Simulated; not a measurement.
{"formula": "Sc4CoPt3", "space_group": "Pmmm", "property": "altermagnetism and spin splitting", "method": {"name": "r²SCAN", "program": "dft", "known_error": "Its classing of a given order agreed with a second analysis for all 137 antiferromagnets in our tests, so it is as sure as the calculated order and structure."}, "notes": ["The values leave out spin–orbit coupling.", "The remaining notes are on the crystal's structure and ground state.", "r²SCAN puts the magnetic metals Cr, Fe and Co too low in energy beside many of their compounds, so one that has been made can seem unstable, most of all where that element is among its competing phases.", "r²SCAN can give a metal moments that are too large, or that the real one lacks, and can choose the wrong order."], "values": {"is_altermagnet": false, "largest_spin_moment_within_a_sphere_μB": 1.63}, "structure": {"cell": {"a": 3.316, "b": 4.565, "c": 9.122}, "sites": [["Sc", "1a", 0, 0, 0], ["Sc", "1c", 0, 0, 0.5], ["Sc", "2r", 0, 0.5, 0.2436], ["Co", "1f", 0.5, 0.5, 0], ["Pt", "1h", 0.5, 0.5, 0.5], ["Pt", "2s", 0.5, 0, 0.2494]], "relaxed_in": "r²SCAN", "starting_structure": "a calculated one from the Alexandria database"}, "ground_state": {"method": "r²SCAN", "program": "dft", "energy_above_hull_meV_per_atom": 8, "magnetic_order": "antiferromagnetic"}, "notes_on_the_results": {"notes": ["In the calculated order, spins are parallel out to 8.05 Å, and opposed in half of the Co–Co pairs at 9.13 Å and in half at 9.71 Å. The real crystal's pattern can be another.", "It isn't an altermagnet, since a translation takes one spin's atoms to the other's, which makes the two spins' bands the same at every k-point. None of the orders that were searched is one."]}}